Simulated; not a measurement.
{"material": "Rh2CuSn", "structure_type": "space group Fm-3m", "space_group": "Fm-3m (225)", "method": "Plane-wave PAW DFT, on a perfect, fully ordered crystal. r²SCAN, PBEsol and RPBE each relaxed it at 0 K within its space group, and searched its primitive cell for a lower electronic or magnetic state. Each keeps its own lattice. The main method is r²SCAN, whose lattice and moments any further method takes, with no such search. Spin–orbit coupling is left out unless it's named. The linearised Boltzmann equation was solved with harmonic phonons and their couplings from density-functional perturbation theory. It leaves out thermal expansion, anharmonicity, defects, and scattering by other electrons or by spins. A mean resistivity is that of the mean conductivity. A mean free path is the Fermi surface's ρλ over the resistivity, unless it's weighted by the current.", "lab_check": "This method missed its lab check. At room temperature the main method differed from the measured phonon-limited resistivities of 10 compounds by a factor of 1.6 on average (7 too low). Studies of one compound can differ by 70%. It differed from 16 less certain values, most of which include defects' resistance, by a factor of 1.9 on average (15 too low).", "conventional_cell_by_method": {"r²SCAN": {"a_A": 6.1543}, "PBEsol": {"a_A": 6.1275}, "RPBE": {"a_A": 6.2627}}, "primitive_cell_in_r²SCAN": {"vectors_A": [[0.0, 3.0772, 3.0772], [3.0772, 0.0, 3.0772], [3.0772, 3.0772, 0.0]], "fractional_sites": [["Rh", 0.25, 0.25, 0.25], ["Rh", 0.75, 0.75, 0.75], ["Cu", 0.0, 0.0, 0.0], ["Sn", 0.5, 0.5, 0.5]]}, "by_method": {"r²SCAN": {"resistivity_uohm_cm": {"295 K": 4.63, "373 K": 5.93, "673 K": 10.7}, "at_295_K": {"mean_free_path_nm": 29.1, "current_weighted_mean_free_path_nm": 34.7}, "on_the_0_K_Fermi_surface": {"electron_phonon_coupling": 0.102, "transport_coupling": 0.108, "log_mean_phonon_meV": 13.0, "squared_plasma_energy_eV2": 26.0}}, "PBEsol": {"resistivity_uohm_cm": {"295 K": 4.75, "373 K": 6.07, "673 K": 10.9}, "at_295_K": {"mean_free_path_nm": 28.4, "current_weighted_mean_free_path_nm": 33.7}, "on_the_0_K_Fermi_surface": {"electron_phonon_coupling": 0.0983, "transport_coupling": 0.107, "log_mean_phonon_meV": 12.9, "squared_plasma_energy_eV2": 25.0}}, "RPBE": {"resistivity_uohm_cm": {"295 K": 5.45, "373 K": 6.93, "673 K": 12.2}, "at_295_K": {"mean_free_path_nm": 26.0, "current_weighted_mean_free_path_nm": 31.1}, "on_the_0_K_Fermi_surface": {"electron_phonon_coupling": 0.101, "transport_coupling": 0.111, "log_mean_phonon_meV": 12.0, "squared_plasma_energy_eV2": 22.5}}, "r²SCAN with spin–orbit coupling": {"resistivity_uohm_cm": {"295 K": 4.84, "373 K": 6.18, "673 K": 11.1}, "at_295_K": {"mean_free_path_nm": 28.1, "current_weighted_mean_free_path_nm": 33.5}, "on_the_0_K_Fermi_surface": {"electron_phonon_coupling": 0.104, "transport_coupling": 0.111, "log_mean_phonon_meV": 13.0, "squared_plasma_energy_eV2": 25.5}}}, "mean_resistivity_at_295_K": {"range_across_methods_as_percent_of_their_mean": 17.0, "over_copper's_in_the_same_functional": {"r²SCAN": 2.79, "PBEsol": 2.93, "RPBE": 2.92, "r²SCAN with spin–orbit coupling": 2.92}}, "convergence_in_r²SCAN_at_295_K": {"meshes": {"electrons": [16, 16, 16], "phonons": [4, 4, 4], "scattering": [16, 16, 16]}, "compared_with": "only a scattering mesh of half the divisions", "largest_change_of_the_resistivity_along_an_axis_percent": -0.6}, "run_times": ["r²SCAN relaxation of the crystal, with a search for lower electronic states, in the DFT code (4 atoms): 44 s on 32 vCPUs (AMD EPYC 9755).", "PBEsol relaxation of the crystal, with a search for lower electronic states, in the DFT code (4 atoms): 58 s on 32 vCPUs (Intel Xeon).", "RPBE relaxation of the crystal, with a search for lower electronic states, in the DFT code (4 atoms): 16 s on 32 vCPUs (AMD EPYC).", "r²SCAN phonons and phonon-limited resistivity, in the DFT code, 2 runs (4 atoms): 757 to 902 s each on 32 vCPUs (Intel Xeon).", "PBEsol phonons and phonon-limited resistivity, in the DFT code, 2 runs (4 atoms): 331 to 792 s each on 32 vCPUs (AMD EPYC, Intel Xeon).", "RPBE phonons and phonon-limited resistivity, in the DFT code, 2 runs (4 atoms): 241 to 755 s each on 32 vCPUs (AMD EPYC).", "r²SCAN with spin–orbit coupling phonons and phonon-limited resistivity, in the DFT code, 2 runs (4 atoms): 1,268 to 1,822 s each on 32 vCPUs (AMD EPYC)."]}